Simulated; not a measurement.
{"formula": "TlLa(SO4)2", "space_group": "R-3m", "property": "orbital make-up of the electronic states", "method": {"name": "r²SCAN, with Löwdin's projections of the states", "program": "our DFT code", "known_error": "In our tests on 61 crystals, our DFT code and VASP agreed within 0.05 eV on a centre and 1 point on a share nine times in ten, but another choice of orbitals often changes a share by 10 to 60% of itself, and typically moves a centre by 0.1 eV, or by 0.3 for an early metal's d and 0.7 for a metal's p."}, "notes": ["Our DFT code projects the states on free atoms' orbitals, made orthogonal by Löwdin's method, and our own script averages over energy, so counts and shares are approximate.", "A shell's centre is the mean energy of the middle 80% of its filled states, over all its element's atoms, and its marks are the means around their 10% and 90% points. Its count includes its share of the bonds, so a formally empty shell has one too.", "What a shell has below the lowest energy that is counted, as in the 2s bands of N, O and F, is left out, so its count can be short.", "Energies are from the valence-band top, and states are counted down to −12 eV, or −17 for Tl 6s. A shell may have gaps between its marks, so its centre is a mean and needn't be a level. Weight in a distant band can pull a mark far out, and the centre too.", "The shares of the highest filled and the lowest empty state are means over any states that are degenerate with them. Those within 0.3 eV can differ, since a flatter band nearby can outweigh that state.", "The rest of the states lies in shells that aren't named, such as most elements' outer s, or in no orbital, as between the atoms. Most metals' empty p shells aren't projected on, so their neighbours' counts and shares take in part of that weight.", "The d shell of La is wide enough to take in part of the neighbours' states, so its weight in the filled states can be too high.", "The f shell of La is empty in the free atom, so its count is mixed in from other states, and its weight in the filled states depends much on the projection.", "r²SCAN puts the empty f levels of La too low, so their share of the lowest empty states can be too high.", "These states are calculated without spin–orbit coupling, which would split Tl 6p.", "The remaining notes are on the crystal's structure and ground state.", "The gap in r²SCAN is typically 20 to 30% too narrow, by our tests."], "caution": "The crystal's structure or ground state is in some doubt; see the notes after the results.", "values": {"filled_shells": {"Tl 6s": {"electrons_per_atom": 2.0, "centre_eV": -1.48, "lower_mark_eV": -3.8, "upper_mark_eV": -0.5}, "Tl 6p": {"electrons_per_atom": 0.4, "centre_eV": -3.39, "lower_mark_eV": -7.6, "upper_mark_eV": -1.5}, "La 5d": {"electrons_per_atom": 1.0, "centre_eV": -3.61, "lower_mark_eV": -6.9, "upper_mark_eV": -0.7}, "La 4f": {"electrons_per_atom": 0.2, "centre_eV": -1.93, "lower_mark_eV": -5.9, "upper_mark_eV": -0.4}, "S 3p": {"electrons_per_atom": 1.2, "centre_eV": -5.91, "lower_mark_eV": -6.3, "upper_mark_eV": -4.9}, "O 2p": {"electrons_per_atom": 4.8, "centre_eV": -2.66, "lower_mark_eV": -6.4, "upper_mark_eV": -0.4}}, "shares_within_0.3_eV_of_the_valence_band_top_percent": {"O 2p": 98, "the rest": 1}, "shares_within_0.3_eV_of_the_conduction_band_bottom_percent": {"La 4f": 98, "O 2p": 1}, "shares_of_the_highest_filled_state_percent": {"O 2p": 99, "the rest": 1}, "shares_of_the_lowest_empty_state_percent": {"La 4f": 99}}, "structure": {"cell": {"a": 5.288, "c": 21.415}, "sites": [["Tl", "3a", 0, 0, 0], ["La", "3b", 0, 0, 0.5], ["S", "6c", 0, 0, 0.2324], ["O", "6c", 0, 0, 0.1627], ["O", "18h", 0.1527, 0.8473, 0.2549]], "relaxed_in": "r²SCAN", "starting_structure": "a calculated one, made by putting other elements into a structure from the Materials Project or the Crystallography Open Database and relaxing it with the learned potential PET-OMat"}, "ground_state": {"method": "r²SCAN", "program": "our DFT code", "energy_above_hull_meV_per_atom": 6, "magnetic_order": "none"}, "notes_on_the_results": {"notes": ["The remaining notes are on the crystal's structure and ground state.", "The crystal lies 6 meV per atom above another structure of this formula, one built by analogy with a form of TlBiS₂O₈, in space group C2/c."]}, "run_times": {"this_property": ["Our DFT code, r²SCAN single point with density of states (12 atoms, 6×6×6 k-mesh, 13×13×13 k-mesh for the density of states): 26 s on 16 vCPUs (Intel Xeon)."]}}